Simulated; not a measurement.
{"formula": "CsAsF4", "space_group": "P2_1", "property": "lattice thermal conductivity", "of": {"temperature_K": 300}, "method": {"name": "the phonons' Boltzmann equation with three-phonon, four-phonon and isotope scattering, and wave-like tunnelling between branches, on forces from r²SCAN", "program": "The DFT code, phono3py 4.13 and FourPhonon 1.3, with our own scripts for the force constants", "known_error": "In our tests near 300 K, some in PBEsol, crystals that were too anharmonic for this method or had imaginary modes came out at 0.3 to 4 times the measured value."}, "notes": ["Wavevectors q are in the reciprocal axes of the conventional cell.", "The remaining notes are on the crystal's structure and ground state.", "The gap of a halide in r²SCAN is typically 25 to 35% too narrow, by our tests."], "caution": "Some of these results are doubtful; see the notes after them.", "structure": {"cell": {"a": 6.611, "b": 4.809, "c": 8.495, "beta": 111.87}, "sites": [["Cs", "2a", 0.0985, 0, 0.282], ["As", "2a", 0.4565, 1.0081, 0.8086], ["F", "2a", 0.1544, -0.0049, 0.6623], ["F", "2a", 0.233, 0.4756, 0.0892], ["F", "2a", 0.4529, 0.6437, 0.7804], ["F", "2a", 0.4963, 0.586, 0.3769]], "relaxed_in": "r²SCAN", "starting_structure": "a measured one from the Crystallography Open Database"}, "values": {"conductivity_W_per_m_K": null}, "ground_state": {"method": "r²SCAN", "program": "dft", "energy_above_hull_meV_per_atom": 0, "magnetic_order": "none"}, "notes_on_the_results": {"notes": ["The conductivity isn't settled, since at 300 K the calculated widths of its phonons are on average 22.3% of their frequencies, counting none as over 100%, and we trust this perturbation theory only up to 8%. Without four-phonon scattering, whose calculated rates are unsure once they are so high, the mean width would be 6.2%. The fitted force constants give no imaginary phonon.", "The solution itself came to 0.47 W/(m K), as a mean over directions. That and the figures below may be far off, and count as no values. In our tests, crystals that were too anharmonic mostly came out at 0.4 to 0.9 times their measured conductivities, but CuI at 4 times. The force constants were fitted to the forces in 142 randomly displaced supercells, with Born charges found by perturbation theory with r²SCAN.", "By direction, the solution came to 0.52 W/(m K) along a, 0.46 along b and 0.38 along c, and its principal values are 0.38, 0.46 and 0.56. The lowest lies 8° from c.", "The heat capacity is 1.73 MJ/(m³ K). In displacements as large as classical thermal motion's, the cubic forces are 21% of the harmonic ones. The strongest bonds set that figure, which says little of a loosely held atom. Over all the modes, most of which carry little heat, the phonons' widths are on average 22.3% of their frequencies, and would be 6.2% without four-phonon scattering. Four-phonon collisions make 44% of the scattering of those that carry the heat.", "Half of the heat is carried by phonons below 29 cm⁻¹, and nine tenths below 418, in a spectrum that reaches 652 and whose widest gap runs from 218 to 298. Half is carried by free paths of over 2.0 nm, in modes that hold 2.0% of the heat capacity. Half is carried by phonons that are faster than 1.5 km/s, and half by those that live longer than 1.5 ps. These medians follow whichever modes still carry the heat, so more scattering can raise them.", "By frequency, in steps of 50 cm⁻¹ from zero, the shares of the heat are 73, 4, 0, 0, 1, 0, 2, 7 and 9%, with 4% above 450. By branch, counted from the lowest at each wavevector, the first 6 carry 21, 20, 18, 9, 5 and 1%, and the other 30 together 26%.", "These are the 8 modes with the largest shares of the heat on this mesh of 693 wavevectors, each with its number of equivalent wavevectors, its frequency, speed and lifetime, and their joint share: branch 3 at q = (0, 1/11, 1/7), ×4, 19 cm⁻¹, 2.5 km/s, 4.8 ps, 2.2%; branch 3 at q = (1/9, 0, 0), ×2, 16 cm⁻¹, 2.7 km/s, 5.9 ps, 1.8%; branch 3 at q = (0, 1/11, 0), ×2, 16 cm⁻¹, 2.4 km/s, 6.3 ps, 1.7%; branch 3 at q = (0, 0, 1/7), ×2, 17 cm⁻¹, 2.9 km/s, 4.9 ps, 1.7%; branch 3 at q = (1/9, 1/11, 0), ×4, 23 cm⁻¹, 2.5 km/s, 3.0 ps, 1.4%; branch 2 at q = (1/9, 1/11, −1/7), ×4, 12 cm⁻¹, 1.4 km/s, 9.0 ps, 1.3%; branch 2 at q = (1/9, 1/11, 0), ×4, 12 cm⁻¹, 1.8 km/s, 5.5 ps, 1.3%; branch 3 at q = (1/9, 0, −1/7), ×2, 15 cm⁻¹, 2.2 km/s, 5.8 ps, 1.2%. The modes nearest Γ also stand for the longer waves that the mesh misses, so their shares, and those of the lowest frequencies, depend on the mesh. The four-phonon rates are sampled at random, so the lifetime and share of a mode that is scattered mostly that way can be far off.", "It would be 52% higher without four-phonon scattering, the same with one isotope of each element, and the same by relaxation times, which treat every collision as resisting the flow. Tunnelling between modes gives 56% of it, or 0.26 W/(m K), which is left out of the shares of the heat above. Our own correction for the longest sound waves, which phono3py's mesh samples poorly, gives 4% of the conductivity. In grains of 100 nm, whose walls scatter every phonon, it is 0.46 W/(m K), or 98% as much. That includes 0.26 W/(m K) of tunnelling, which was calculated again with the walls' scattering added to the modes' widths. Of the heat in those grains, tunnelling aside, half is carried below 30 cm⁻¹ and nine tenths below 421, and the lowest three branches carry 57%. With tunnelling, the conductivity within such a grain is 0.51 W/(m K) along a, 0.45 along b and 0.37 along c. Tunnelling isn't calculated again for the mean values without four-phonon scattering and with one isotope of each element, but is held at 0.26 W/(m K).", "By the fitted force constants, the lowest optical mode at Γ is 24 cm⁻¹, moving the atoms mostly along b, with 48% of its kinetic energy on Cs, 28% on As and 24% on F; and the lowest mode of the waves that double the cell, at q = (0, 0, 1/2), is 12 cm⁻¹, with 46% of its kinetic energy on Cs, 28% on As and 27% on F. Under 40 cm⁻¹ the fit can be off by tens of cm⁻¹, and can hide a weak instability. A mode can be low because its atoms are heavy, so these shares needn't show which atom is held most loosely.", "At 300 K its phonons are strongly damped. Heat then also shifts their frequencies, which is left out, and can change the value by a third or more.", "In its harmonic spectrum, by frozen waves, a mode at Γ or on the zone's boundary is too soft, beside the calculation's noise, to be sure of its frequency or that it's real."]}, "run_times": {"this_property": ["Drawing of randomly displaced supercells: 2 s on 4 vCPUs (Intel Xeon).", "r²SCAN single point, 44 runs: from 7 s (48 atoms, 6 k-points) to 12 s (60 atoms, 6 k-points) on 16 vCPUs (AMD EPYC), summing to 6.7 min.", "r²SCAN single point, 102 runs: from 10 s (36 atoms, 4 k-points) to 22 s (60 atoms, 3 k-points) on 4 vCPUs (AMD EPYC), summing to 27 min.", "r²SCAN DFPT permittivity and Born charges with their ground state (12 atoms, 36 k-points, further k-points of its own for the field's response): 14 s on 16 vCPUs (AMD EPYC).", "phono3py and FourPhonon, phonon Boltzmann transport with three-phonon scattering and randomly sampled four-phonon processes, after a fit of force constants to given forces (12 atoms, 693 three-phonon q-points): 5.8 min on 16 vCPUs (Intel Xeon).", "Together these used 5.2 vCPU-hours."]}}